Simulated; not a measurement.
{"formula": "Ti2VIr", "space_group": "P4_2/mmc", "property": "altermagnetism and spin splitting", "method": {"name": "r²SCAN", "program": "The DFT code and BoltzTraP2 26.3.1", "known_error": "Its classing of a given order agreed with a second analysis for all 137 antiferromagnets in our tests, and r²SCAN overstated the largest splitting by 40% in the one metal that we set against photoemission (Yang et al., arXiv:2405.12575)."}, "caution": "The crystal's structure or ground state is in some doubt; see the notes after the results.", "values": {"is_altermagnet": true, "largest_spin_moment_within_a_sphere_μB": 0.29, "wave_type": "d", "mean_splitting_in_the_top_1_eV_of_filled_states_eV": 0.058, "mean_splitting_in_the_bottom_1_eV_of_empty_states_eV": 0.097, "largest_splitting_in_those_filled_states_eV": 0.57, "largest_spin_polarisation_of_a_current_percent": null, "is_clearly_below_other_sorts_of_order": false, "best_other_order_less_best_altermagnet_meV_per_magnetic_atom": 1.1}, "structure": {"cell": {"a": 4.962, "c": 4.824}, "sites": [["Ti", "4j", 0.2521, 0, 0], ["V", "2f", 0.5, 0.5, 0.25], ["Ir", "2c", 0, 0.5, 0]], "relaxed_in": "r²SCAN", "starting_structure": "a calculated one from the Open Quantum Materials Database"}, "ground_state": {"method": "r²SCAN", "program": "dft", "energy_above_hull_meV_per_atom": 78, "magnetic_order": "antiferromagnetic", "kind_of_order_is_decided_in_this_method": false}, "notes_on_the_results": {"notes": ["In the calculated order, spins are parallel out to 2.50 Å, and opposed in all of the Ti–Ti pairs at 2.99 Å. The real crystal's pattern can be another.", "It is an altermagnet, of d-wave type. No translation or inversion takes one spin's atoms to the other's, but a fourfold screw rotation does. So the two spins' bands are split, with a sign that changes across two surfaces through Γ. Of the orders that were searched, the best that isn't an altermagnet lies within 4 meV per Ti of it, which is too close to rank. An order that alternates from cell to cell is no altermagnet. For each of the 5 distinct ways to double the cell, the one that is most like this order was also run, with no atom moved from this order's own relaxed structure. The lowest of those, which alternates across the (101) planes, lies within 4 meV per Ti of it, which is too close to rank. The energy that is given for the best other order counts the lowest of the doubled cells too.", "The splittings leave out spin–orbit coupling, and are between each band and the same band of the other spin at its k-point. A mean splitting is over a mesh of 1,009 k-points that is skewed to keep off the planes where symmetry allows no splitting. The largest splitting found in the top 1 eV of the filled states is 0.57 eV, between −1.06 and −0.49 eV from the Fermi level, at X. Bands are paired in order of energy, which understates a splitting where they cross. By BoltzTraP2, at 300 K and with one relaxation time for both spins, a current is polarised by 5% at most, which is less than the k-mesh resolves.", "The remaining notes are on the crystal's structure and ground state.", "The crystal lies 78 meV per atom above another structure of this formula, one from the Materials Project in space group Fm-3m.", "The magnetic order is undecided, since the lowest states are too close to rank with confidence. DFT often gives a metal weak moments that the real one lacks, so this one's may not be real."]}, "run_times": {"this_property": ["r²SCAN single point with band energies (8 atoms, 686 k-points, bands at 504 k-points, spin-polarised): 41 s on 16 vCPUs (Intel Xeon).", "BoltzTraP2, band interpolation and Boltzmann transport for one spin (8 atoms, 10 bands, 288 irreducible k-points): 4 s on 16 vCPUs (AMD EPYC).", "r²SCAN single point, 5 runs (spin-polarised): from 44 s (8 atoms, 384 k-points) to 2.0 min (16 atoms, 192 k-points) on 4 vCPUs (Intel Xeon), summing to 6.4 min.", "r²SCAN single point, 2 runs (16 atoms, 192 k-points, spin-polarised): 60 to 71 s each on 16 vCPUs (Intel Xeon).", "Together these used 73 vCPU-minutes."]}}